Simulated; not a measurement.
{"formula": "Fe3NiAl4", "space_group": "P2/m", "property": "relaxed structure and formation energy", "method": {"name": "r²SCAN", "program": "our DFT code", "known_error": "On magnetic metals in our tests, it missed measured formation enthalpies by 0.08 eV per atom and volumes by 2% on average. Its competing phases and elements may have used any of our builds. Put on one zero, their energies agreed within 0.13 meV per atom in nine of ten, but about one magnetic run in fifty ended in another state."}, "notes": ["A learned potential took the relaxation's first steps, and DFT finished it. No distortion of lower symmetry was looked for, except any that an order of spins or orbitals brings, so the crystal may be unstable against one.", "The hull is built from a list of measured and predicted phases of these elements, in the same method. Most of those were relaxed by a learned potential and then loosely by DFT, which in a few left the potential's cell as it was.", "In our tests the cohesive energies of 22 transition metals missed by 0.4 eV per atom on average, and a compound carries its elements' errors in proportion.", "The states at the Fermi level are averaged over about 0.1 eV.", "A label such as Fe1 counts that element's sites, in the structure's order.", "The formation energy is relative to ferromagnetic bcc Fe, ferromagnetic fcc Ni and fcc Al.", "r²SCAN puts the magnetic metals Cr, Fe and Co too low in energy beside many of their compounds, so one that has been made can seem unstable, most of all where that element is among its competing phases. In our tests, the formation energies of CoSb, Co₂P, Zr₂Co, HfCo₂, FeGe, FeSi and Cr₃Si lay about 0.1 to 0.2 eV per atom above measured ones, but those of Pt's alloys with Cr or Fe (CrPt₃, FePt, FePt₃ and Fe₃Pt) lay about as far below.", "r²SCAN can give a metal moments that are too large, or that the real one lacks, and can choose the wrong order."], "values": {"formation_energy_eV_per_atom": -0.327, "energy_above_hull_meV_per_atom": 37, "cohesive_energy_eV_per_atom": 4.45, "band_gap_eV": 0.0, "states_at_fermi_level_per_eV_per_atom": 0.39, "unenhanced_sommerfeld_coefficient_mJ_per_K2_per_mol_of_atoms": 0.92, "density_g_per_cm3": 5.65, "volume_Å3_per_atom": 12.29, "magnetic_order": "antiferromagnetic", "kind_of_order_is_decided_in_this_method": true, "net_moment_μB_per_formula_unit": 0.0, "dimensions_of_bonding": 3, "is_polar": false, "nearest_neighbours_Å": {"Ni–Al": 2.47, "Fe–Al": 2.5}, "neighbours": {"Fe1": "8 Al (4 at 2.52 and 4 at 2.57 Å) and 6 Fe (2 at 2.65, 2 at 2.97 and 2 at 3.06 Å)", "Fe2": "8 Al (4 at 2.50, 2 at 2.54 and 2 at 2.55 Å), 4 Fe (1 at 2.65, 2 at 2.97 and 1 at 3.06 Å) and 2 Ni at 2.90 and 2.91 Å", "Ni": "8 Al (4 at 2.47 and 4 at 2.52 Å) and 4 Fe (2 at 2.90 and 2 at 2.91 Å)", "Al1": "8 Fe (4 at 2.50 and 4 at 2.52 Å) and 2 Al at 2.74 Å", "Al2": "4 Ni at 2.52 Å, 4 Fe at 2.55 Å and 6 Al (2 at 2.82, 2 at 2.85 and 2 at 2.97 Å)", "Al3": "2 Ni at 2.47 Å, 6 Fe (2 at 2.50, 2 at 2.54 and 2 at 2.57 Å) and 3 Al (1 at 2.74, 1 at 2.82 and 1 at 2.85 Å)"}, "shortest_distances_of_other_pairs_Å": {"Ni–Ni": 2.97}, "lowest_mixture_of_other_formulas": [{"formula": "Fe3Al4", "space_group": "C2/m", "share_of_atoms": 0.35, "formation_energy_eV_per_atom": -0.251, "structure_is_by_analogy": true}, {"formula": "Fe2Al", "space_group": "P-3m1", "share_of_atoms": 0.338, "formation_energy_eV_per_atom": -0.227, "structure_is_from": "Alexandria"}, {"formula": "Ni2Al3", "space_group": "P-3m1", "share_of_atoms": 0.312, "formation_energy_eV_per_atom": -0.64, "structure_is_from": "the Materials Project"}], "energy_above_that_mixture_meV_per_atom": 37}, "structure": {"cell": {"a": 4.071, "b": 2.973, "c": 8.141, "beta": 93.99}, "sites": [["Fe", "1a", 0, 0, 0], ["Fe", "2m", 0.4638, 0, 0.2447], ["Ni", "1c", 0, 0, 0.5], ["Al", "1e", 0.5, 0.5, 0], ["Al", "1h", 0.5, 0.5, 0.5], ["Al", "2n", 0.0289, 0.5, 0.7433]], "relaxed_in": "r²SCAN", "before_relaxation": {"source": "a guess, made by putting other elements into a known structure and scaling its cell", "space_group": "Pmmm", "cell": {"a": 2.947, "b": 4.036, "c": 8.109}, "sites": [["Ni", "1a", 0, 0, 0], ["Fe", "1c", 0, 0, 0.5], ["Fe", "2r", 0, 0.5, 0.2395], ["Al", "1f", 0.5, 0.5, 0], ["Al", "1h", 0.5, 0.5, 0.5], ["Al", "2s", 0.5, 0, 0.2509]]}}, "repeats": [{"of": "relaxation and ground state", "report": ["VASP relaxed Fe₃NiAl₄ again in r²SCAN, from our DFT code's structure but with its own starting spins, with VASP's own PAW files and energies of the elements. Our DFT code's values are in brackets.", "It has space group P2/m, with a = 4.146 Å (4.071 Å), b = 2.856 Å (2.973 Å), c = 8.291 Å (8.141 Å), β = 94.46° (93.99°), and no atom shifted by more than 0.024 Å within the cell.", "Formation energy: −0.330 eV per atom (−0.327).", "Volume: 12.23 Å³ per atom (12.29).", "Gap: 0.00 eV (0.00).", "Net moment: 2.46 μB per formula unit (0.00).", "Largest site moment: 2.29 μB (2.23).", "Magnetism: ferrimagnetic, with a net moment of 2.46 μB per formula unit (μ₀M = 0.293 T). Spins are opposed in half of the Fe1–Fe2 pairs at 2.70 Å and in none of the Fe1–Fe1 pairs at 2.86 Å. The moments within atomic spheres, whose radii are about 0.4 of each atom's shortest bond and so grow with it, are Ni 0.06 and 0.03; Fe1 2.29; Fe2 2.18 and −1.88; Al1 −0.04 μB.", "This is the lowest state found from 41 collinear starts. On one structure close to the final one, rougher runs with fewer k-points give the states these energies in meV per Fe, by the share of pairs that are opposed: this order (half of Fe1–Fe2 at 2.70 Å, none of Fe1–Fe1 at 2.86 Å and half of Fe1–Fe2 at 3.14 Å), −75; none of Fe1–Fe2 at 2.70 Å, all of Fe1–Fe1 at 2.86 Å and all of Fe1–Fe2 at 3.14 Å, −59; all of Fe1–Fe2 at 2.70 Å, all of Fe1–Fe1 at 2.86 Å and none of Fe1–Fe2 at 3.14 Å, −58; parallel, 0. With each relaxed and with the full k-points, this state lies 54 meV per Fe below parallel spins. The list leaves out further states, from −15.3 up.", "This order shifts atoms by up to 0.07 Å, which is averaged out in the structure above."], "run_times": {"this_calculation": ["The learned potential PET-OMat, finite-difference Hessian to precondition DFT's relaxation, 12 runs: from 8 s (16 atoms) to 14 s (32 atoms) on 4 vCPUs, summing to 2.0 min."]}}], "notes_on_the_results": {"notes": ["The crystal's relaxation began in space group Pmmm with 8 atoms in the primitive cell, and didn't keep that symmetry.", "Another structure of this formula, one from Alexandria in space group P4/mmm, lies 10 meV per atom below the crystal. That structure has a formation energy of −0.336 eV per atom and 12.5 Å³ per atom, and is listed with 8 atoms in its primitive cell. On its own mesh of k-points, that structure's gap is zero in r²SCAN."]}, "run_times": {"relaxation_and_ground_state": ["The learned potential PET-OMat, first guess at the structure, which DFT may not use (8 atoms): 8 s on 4 vCPUs (AMD EPYC).", "Our DFT code, r²SCAN single point, 17 runs: from 14 s (8 atoms, 480 k-points, light settings) to 27 s (8 atoms, 480 k-points, spin-polarised, light settings) on 4 vCPUs (Intel Xeon), summing to 6.0 min.", "Our DFT code, r²SCAN single point, 27 runs (spin-polarised): from 7 s (16 atoms, 252 k-points, light settings) to 39 s (16 atoms, 486 k-points) on 16 vCPUs, summing to 7.1 min.", "Our DFT code, r²SCAN relaxation, 9 runs (spin-polarised): from 6 s (8 atoms, 360 k-points, 4 steps) to 39 s (16 atoms, 486 k-points, 7 steps) on 16 vCPUs, summing to 3.3 min.", "Our DFT code, r²SCAN single point with band energies (16 atoms, 432 k-points, bands at 282 k-points, spin-polarised): 27 s on 16 vCPUs (AMD EPYC).", "Together these used 3.3 vCPU-hours."]}}